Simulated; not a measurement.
{"title": "On CuCl₂(001), one Cu atom takes 1 CO", "sort": "ligand addition", "process": "A model of a step in thermal atomic layer etching. Materials and reagents are varied systematically, so this pair needn't be a known or workable etch.", "surface": "CuCl₂(001). The reacting atom is one of the top Cu atoms, chosen for its low coordination. It starts with 4 Cl as neighbours, of which no Cl is terminal.", "notation": "Each energy is that of its equation's right side less the left, so it's negative where energy is released. What isn't in square brackets is a gas.", "series": [{"series": "On chlorides, heavier halides and chlorinated surfaces, a metal atom takes 1 CO", "what_changes": "the surface", "here": "CuCl₂(001)"}, {"series": "On CuCl₂(001), one Cu atom takes 1 of a neutral base", "what_changes": "the ligand", "here": "CO"}, {"series": "On CuCl₂(001), one Cu atom takes one CO after another", "what_changes": "their number", "here": 1}], "method": {"slab": "The slab was cut from the crystal, at r²SCAN+rVV10's lattice, as a stoichiometric and nonpolar one whose ending the learned potential PET-MAD chose. Both its sides were relaxed in r²SCAN+rVV10 before its lowest atoms were held. Its ions start in high spin, all parallel. The searches for lower electronic states keep that order, and no Hubbard U is used. For this record DFT relaxed all but the 30 held atoms of the slab's 90 (Cu₃₀Cl₆₀), in a periodic cell of 13.04 by 13.04 Å at 101° (1.67 nm²) that is 27.5 Å high.", "dft": "Plane-wave PAW DFT in our DFT code, with a cutoff of 570 eV (around which the plane waves fade out), the Γ point alone, Gaussian smearing of 0.02 eV and a dipole correction. Each gas is one molecule in a box, at the same cutoff. Structures were converged on r²SCAN+rVV10's own forces, to 0.03 eV/Å unless a doubt says otherwise, by our optimiser, in which a learned potential only chooses the next point. Each energy is then a single point with a search for lower electronic states, magnetic ones included. The values in HSE06-D3(BJ), rev-vdW-DF2 and RPBE are such single points on r²SCAN+rVV10's structures, and not those methods' own minima or saddles. RPBE has no dispersion term, so can put a state that dispersion binds, as it does a large adsorbed molecule, far too high.", "search": "Each changed surface was searched with the potential PET-MAD-S 1.6, learned from r²SCAN without spin, with D3(BJ) added, in 144 to 480 relaxations from random starts, short hot dynamics, ligands placed anew and hops of anions. The lowest forms were then annealed and ranked again by a second learned potential, for further starts. Only forms in which every ligand is whole and bonded to the reacting atom, and no other metal atom has moved by over 1.6 Å, were counted. Those counts include a deeper search, from new starts and with more moves of anions, for the surface without its Cu atom and 2 Cl. The vacancy was also searched without the limit on moves, which gained 0.1 eV at most. More starts were then made from these states' forms and their relatives' (with other ligands, or more or fewer, on this slab or a like one), and most were first relaxed and ranked with a second learned potential. Such a start led DFT to the given form of [the surface with 1 CO on its Cu atom]. This record's counts and times leave out that ranking, and the starts that weren't kept. Molecules' shapes and spins were searched with the learned potential OrbMol-v2. DFT relaxed the lowest one or few of each, and its own lowest is given. A lower form may exist.", "crystal": "The bulk crystal is CuCl₂ in the space group C2/m, relaxed in r²SCAN+rVV10, with a 7×7×4 mesh of k-points. It starts as a ferromagnet, and its largest moment in μB ends at 0.7 in HSE06-D3(BJ), 0.5 in RPBE, 0.5 in rev-vdW-DF2 and 0.6 in r²SCAN+rVV10."}, "known_errors": ["This sort of step hasn't been checked against measurements on surfaces.", "A search with twice the effort and another seed led DFT to a form of one of the changed surfaces over 0.1 eV lower in 11 of 46 repeated cases (by up to 1.33 eV). Those repeats were made without any deeper search. On halides, slabs with 1.5 to 2.1 times the atoms changed 12 cases' energies by 0.076 eV on average (2.1% of their mean size), and by at most 0.22. VASP, on the same structures and where it found the same total moments, changed 26 cases' energies by 0.035 eV on average (1.3% of their mean size), and by at most 0.18. A finer k-mesh changed 24 cases' energies by 0.007 eV on average (0.2% of their mean size), and by at most 0.08.", "With two or more ligands on the atom, one search alone can miss a far lower form. ", "Molecules and crystals passed our check of the changes between like cases, against measured or tabulated enthalpies, which include the vibrations that these energies lack. r²SCAN+rVV10's mean errors, with their shares of the enthalpies' mean size, were 0.17 eV (5%) for 19 sublimations of halides, 0.10 eV (9%) for 13 gaseous dimers and adducts, 0.31 eV (33%) for 9 gas reactions that each exchange two to four F for Cl (half of it from InF₃ alone) and 0.33 eV (35%) for 4 reactions that form gaseous acetylacetonates. In the first two groups its values mostly lie above the enthalpies. On r²SCAN+rVV10's structures the four shares were 4, 8, 50 and 52% in HSE06-D3(BJ); 11, 10, 39 and 46% in rev-vdW-DF2; 43, 42, 41 and 53% in RPBE; 4, 5, 35 and 24% in ωB97M-V.", "Energies are electronic ones, extrapolated to no smearing, with no zero-point, thermal or entropy terms and no spin–orbit coupling. They hold for this slab and coverage, and the slab's size wasn't varied for this case.", "These are differences between minima. No barrier was calculated, nor any decomposition of the ligands, and each gas is the one written molecule, though some would condense or form larger ones."], "values": [{"quantity": "energy to take up the last ligand", "definition": "[the starting surface] + CO → [the surface with 1 CO on its Cu atom]", "eV": {"r²SCAN+rVV10": 0.53, "HSE06-D3(BJ)": 0.73}}, {"quantity": "energy for the atom to leave with its ligands", "definition": "[the surface with 1 CO on its Cu atom] → [the surface without its Cu atom and 2 Cl] + CuCl₂(CO)", "eV": {"r²SCAN+rVV10": 2.24, "HSE06-D3(BJ)": 2.37}}, {"quantity": "energy for the atom to leave as its plain halide", "definition": "[the starting surface] → [the surface without its Cu atom and 2 Cl] + CuCl₂", "eV": {"r²SCAN+rVV10": 3.57, "HSE06-D3(BJ)": 3.71, "rev-vdW-DF2": 2.79, "RPBE": 1.26}, "agreement": "The 3 methods with dispersion agree on the sign, and span 0.92 eV, or 26% of r²SCAN+rVV10's value. RPBE, without dispersion, has the same sign as r²SCAN+rVV10."}, {"quantity": "energy of the whole removal from this site", "definition": "[the starting surface] + CO → [the surface without its Cu atom and 2 Cl] + CuCl₂(CO)", "eV": {"r²SCAN+rVV10": 2.77, "HSE06-D3(BJ)": 3.1, "rev-vdW-DF2": 2.16, "RPBE": 0.81}, "agreement": "The 3 methods with dispersion agree on the sign, and span 0.94 eV, or 34% of r²SCAN+rVV10's value. RPBE, without dispersion, has the same sign as r²SCAN+rVV10."}, {"quantity": "energy of the whole removal from the bulk crystal", "definition": "[one Cu atom's share of the bulk crystal] + CO → CuCl₂(CO)", "eV": {"r²SCAN+rVV10": 1.21, "HSE06-D3(BJ)": 1.51, "rev-vdW-DF2": 0.93, "RPBE": 0.08}, "agreement": "The 3 methods with dispersion agree on the sign, and span 0.58 eV, or 48% of r²SCAN+rVV10's value. RPBE, without dispersion, has the same sign as r²SCAN+rVV10."}], "notes": ["In 3 of the slabs the program warned of a lower magnetic state than the order that is kept.", "For the surface with 1 CO on its Cu atom, a form whose total moment is 2 μB smaller lies only 0.06 eV higher in r²SCAN+rVV10. The other methods didn't calculate it.", "In RPBE and rev-vdW-DF2 a slab has next to no gap where r²SCAN+rVV10 gives it one, so those values are less sure.", "In r²SCAN+rVV10 the last CO's uptake costs energy. Only forms that hold it on this Cu atom were counted, so that state may be a forced one, whose energy includes the cost of opening the site, or a lower form was missed.", "HSE06-D3(BJ)'s values are less sure, since the program warned of the surface with 1 CO on its Cu atom and the surface without its Cu atom and 2 Cl (lower energy magnetic state).", "rev-vdW-DF2's values are less sure, since the program warned of the starting surface, the surface with 1 CO on its Cu atom, the surface without its Cu atom and 2 Cl and CuCl₂ (lower energy magnetic state, fractionally occupied shell).", "RPBE's values are less sure, since the program warned of the starting surface, the surface with 1 CO on its Cu atom, the surface without its Cu atom and 2 Cl and CuCl₂ (lower energy magnetic state, changed order, unconfirmed state, changed orbitals)."], "states": {"about": "All of these are r²SCAN+rVV10's, unless a key names another method. An atom's number is its place in the cell, and a bonded neighbour is any atom within about 1.3 times the sum of the covalent radii. Atoms' moments are Hirshfeld's. A slab's gap and edges are those of the whole thin slab at its k-points, surface states and underside included, so they aren't the material's own. Where a molecule has no bound empty level, its LUMO is a state of its box. The dipole is the whole cell's, and is positive where its positive end is on top. Numbers differ from state to state. Positions are those of the reacting atom, its ligands and their bonded neighbours, or of the atoms around a vacancy, with the vacuum along +z.", "each": [{"state": "the starting surface", "formula": "Cu₃₀Cl₆₀", "bonded_neighbours_Å": {"Cu22": "Cl46 2.28, Cl54 2.28, Cl73 2.28, Cl81 2.28"}, "bonds_that_tie_it_to_the_surface_Å": {"Cu22": [2.28, 2.28, 2.28, 2.28]}, "bader_charges_e": {"Cu22": 1.01}, "moments_muB": {"cell": 30.0, "Cu22": 0.58, "sizes on the other Cu": "0.58 to 0.58"}, "gap_eV": {"r²SCAN+rVV10": 0.87, "HSE06-D3(BJ)": 2.53}, "band_edges_from_the_vacuum_eV": {"r²SCAN+rVV10": {"highest_filled": -7.12, "lowest_empty": -6.25}, "HSE06-D3(BJ)": {"highest_filled": -7.99, "lowest_empty": -5.46}}, "dipole_e_Å": 0.0, "positions_Å": "Cu22 5.84 7.99 13.11; Cl46 7.50 8.77 11.75; Cl54 5.40 6.21 11.75; Cl73 6.27 9.77 14.47; Cl81 4.18 7.21 14.47"}, {"state": "the surface with 1 CO on its Cu atom", "formula": "Cu₃₀COCl₆₀", "other_starts_relaxed_by_dft_lie_higher_by_eV": [0.06], "bonded_neighbours_Å": {"Cu22": "C91 1.94, Cl46 2.28, Cl73 2.29, Cl55 2.37, Cl81 2.46"}, "bonds_that_tie_it_to_the_surface_Å": {"Cu22": [2.28, 2.29, 2.37, 2.46]}, "ligands'_bonds_to_metal_atoms_Å": ["CO: C91–Cu22 1.94"], "rise_from_its_starting_place_Å": 1.44, "bader_charges_e": {"Cu22": 1.01, "C91": 1.19, "sum over the ligands": 0.06}, "moments_muB": {"cell": 30.0, "Cu22": 0.55, "sizes on the other Cu": "0.57 to 0.60"}, "gap_eV": {"HSE06-D3(BJ)": 2.02}, "band_edges_from_the_vacuum_eV": {"r²SCAN+rVV10": {"highest_filled": -6.64, "lowest_empty": -6.22}, "HSE06-D3(BJ)": {"highest_filled": -7.45, "lowest_empty": -5.43}}, "dipole_e_Å": 0.45, "positions_Å": "Cu22 6.43 8.11 14.55; Cl46 7.19 8.78 12.50; Cl55 7.91 6.27 14.59; Cl73 6.16 10.34 15.01; Cl81 4.11 7.30 14.36; C91 6.11 7.75 16.42; O92 5.86 7.55 17.50"}, {"state": "CO", "formula": "CO", "bader_charges_e": {"C1": 1.21}}, {"state": "the surface without its Cu atom and 2 Cl", "formula": "Cu₂₉Cl₅₈", "other_starts_relaxed_by_dft_lie_higher_by_eV": [0.18, 0.59], "bonded_neighbours_Å": {"Cl53": "Cu24 2.13, Cu10 2.65", "Cl45": "Cu18 2.13, Cu6 2.65", "Cu24": "Cl53 2.13, Cl84 2.23, Cl61 2.26, Cl81 2.55", "Cu18": "Cl45 2.13, Cl69 2.23, Cl39 2.26, Cl70 2.55", "Cu10": "Cl54 2.27, Cl51 2.28, Cl62 2.29, Cl59 2.32, Cl53 2.65", "Cu6": "Cl54 2.27, Cl51 2.28, Cl46 2.29, Cl43 2.32, Cl45 2.65"}, "moments_muB": {"cell": 29.0, "sizes on the other Cu": "0.57 to 0.59"}, "gap_eV": {"r²SCAN+rVV10": 0.5, "HSE06-D3(BJ)": 2.05}, "dipole_e_Å": 0.07, "positions_Å": "Cu6 9.26 7.32 13.03; Cu10 7.19 4.78 13.03; Cu18 7.91 10.75 12.78; Cu24 3.55 5.42 12.78; Cl45 7.45 8.87 11.88; Cl53 5.30 6.25 11.88"}, {"state": "CuCl₂(CO)", "formula": "CuCOCl₂", "bonded_neighbours_Å": {"Cu1": "C4 1.85, Cl2 2.10, Cl3 2.10"}, "bader_charges_e": {"Cu1": 0.94, "Cl2": -0.5, "Cl3": -0.5, "C4": 1.18}, "moments_muB": {"molecule": 1.0, "Cu1": 0.51, "Cl2": 0.21, "Cl3": 0.21}, "homo_lumo_gap_eV": {"r²SCAN+rVV10": 1.1, "HSE06-D3(BJ)": 2.54}, "positions_Å": "Cu1 8.54 8.63 8.17; Cl2 9.41 9.47 9.88; Cl3 8.50 8.67 6.07; C4 7.34 7.34 8.72; O5 6.60 6.56 9.05"}, {"state": "CuCl₂", "formula": "CuCl₂", "bonded_neighbours_Å": {"Cu1": "Cl2 2.03, Cl3 2.03"}, "bader_charges_e": {"Cu1": 0.87, "Cl3": -0.43}, "moments_muB": {"molecule": 1.0, "Cu1": 0.49, "Cl2": 0.26, "Cl3": 0.26}}]}, "run_times": ["r²SCAN+rVV10 relaxation in our DFT code, with the learned potential PET-MAD choosing the steps, 10 runs (87 to 92 atoms): 189 to 583 s each on 16 vCPUs (AMD EPYC, AMD EPYC 9755).", "r²SCAN+rVV10 single point in our DFT code, with a search for lower electronic states, 10 runs (87 to 92 atoms): 120 to 346 s each on 16 vCPUs (AMD EPYC, AMD EPYC 9755).", "search for low forms with the learned potential PET-MAD and D3(BJ), 5 runs (87 to 92 atoms): 907 to 1,837 s each on 16 vCPUs (AMD EPYC).", "search for low forms with the learned potential PET-MAD and D3(BJ) (90 atoms): 885 s on 32 vCPUs (Intel Xeon).", "rev-vdW-DF2 single point in our DFT code, with a search for lower electronic states, 4 runs (87 to 92 atoms): 92 to 520 s each on 16 vCPUs (AMD EPYC, AMD EPYC 9755).", "RPBE single point in our DFT code, with a search for lower electronic states, 4 runs (87 to 92 atoms): 75 to 471 s each on 16 vCPUs (AMD EPYC, AMD EPYC 9755).", "HSE06-D3(BJ) single point in our DFT code, with a search for lower electronic states, 3 runs (87 to 90 atoms): 19 to 24 s each on one H200.", "anneals by molecular dynamics, and relaxations with a learned potential, and not DFT, 3 runs (87 to 92 atoms): 73 to 106 s each on one shared H100.", "HSE06-D3(BJ) single point in our DFT code, with a search for lower electronic states (92 atoms): 24 s on one H100.", "search for a molecule's low forms with the learned potential OrbMol-v2, 3 runs (3 to 5 atoms): 7 to 16 s each on 8 vCPUs (AMD EPYC, Intel Xeon).", "r²SCAN+rVV10 relaxation of a molecule in our DFT code, with the learned potential OrbMol-v2 choosing the steps, 3 runs (2 to 5 atoms): 11 to 115 s each on 16 vCPUs (AMD EPYC).", "r²SCAN+rVV10 single point of a molecule in our DFT code, with a search for lower electronic states, 2 runs (2 to 3 atoms): 36 to 78 s each on 8 vCPUs (AMD EPYC).", "rev-vdW-DF2 single point of a molecule in our DFT code, with a search for lower electronic states, 2 runs (2 to 3 atoms): 18 to 66 s each on 8 vCPUs (AMD EPYC).", "RPBE single point of a molecule in our DFT code, with a search for lower electronic states, 2 runs (2 to 3 atoms): 11 to 74 s each on 8 vCPUs (AMD EPYC).", "HSE06-D3(BJ) single point of a molecule in our DFT code, with a search for lower electronic states (2 atoms): 18 s on 8 vCPUs (AMD EPYC).", "ωB97M-V single point of a molecule in our DFT code, with a search for lower electronic states (2 atoms): 92 s on 8 vCPUs (AMD EPYC).", "r²SCAN+rVV10 single point of a molecule in our DFT code, with a search for lower electronic states (5 atoms): 56 s on 16 vCPUs (AMD EPYC).", "rev-vdW-DF2 single point of a molecule in our DFT code, with a search for lower electronic states (5 atoms): 30 s on 16 vCPUs (AMD EPYC).", "RPBE single point of a molecule in our DFT code, with a search for lower electronic states (5 atoms): 27 s on 16 vCPUs (Intel Xeon).", "HSE06-D3(BJ) single point of a molecule in our DFT code, with a search for lower electronic states, 2 runs (3 to 5 atoms): 9 to 17 s each on one H200.", "ωB97M-V single point of a molecule in our DFT code, with a search for lower electronic states, 2 runs (3 to 5 atoms): 19 to 20 s each on one H200.", "r²SCAN+rVV10 single point of the bulk crystal in our DFT code, with a search for lower electronic states (3 atoms): 8 s on 16 vCPUs (AMD EPYC).", "rev-vdW-DF2 single point of the bulk crystal in our DFT code, with a search for lower electronic states (3 atoms): 7 s on 16 vCPUs (AMD EPYC).", "RPBE single point of the bulk crystal in our DFT code, with a search for lower electronic states (3 atoms): 7 s on 16 vCPUs (AMD EPYC).", "HSE06-D3(BJ) single point of the bulk crystal in our DFT code, with a search for lower electronic states (3 atoms): 12 s on one H100."]}